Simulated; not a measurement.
{"formula": "Sm2UN4", "space_group": "Pbam", "property": "effective masses", "method": {"name": "r²SCAN without spin–orbit coupling or phonons, as the bare bands' conductivity masses, averaged over each edge's carriers at 300 K", "program": "Our DFT code and BoltzTraP2 26.3.1", "known_error": "We have no test on f bands, whose masses depend strongly on the functional."}, "notes": ["A carrier's mass is the harmonic mean over directions.", "The distance to the next band is the least at one k-point, among the states within 0.1 eV of the edge.", "Real 4f levels, which are left out, can lie within the gap, and then take the place of a band edge.", "In reality an actinide's 5f bands are much changed by spin–orbit coupling and by correlation, which are left out, so the figures for any edge that is made of them are only a rough guide.", "Coordinates of k are in the reciprocal axes of the conventional cell.", "The remaining notes are on the crystal's structure and ground state.", "Sm is calculated as trivalent, with its 4f electrons held in the core, so their moment and levels are left out. Its PAW file is pslibrary's, regenerated with an added f projector that was set by agreement with VASP.", "Sm's empty 4f level may really lie below the conduction band, and narrow the gap.", "In our tests against measurement, r²SCAN bound U₂N₃ too strongly, by 0.12 to 0.15 eV per atom, though it had UN's formation energy right.", "The gap in r²SCAN is typically 20 to 30% too narrow, by our tests.", "With spin–orbit coupling a gap in r²SCAN is usually too narrow, so it needn't be nearer the real one than the gap without.", "The ground state's values with spin–orbit coupling are our DFT code's without it, plus the changes that VASP finds in r²SCAN, since our DFT code can't add it with our PAW files that hold 4f electrons in the core."], "caution": "Some of these results are doubtful; see the notes after them.", "values": {"electron_mass_mₑ": 2.7, "electron_masses_by_direction_mₑ": {"along c": 2.0, "along a": 2.1, "along b": 7.4}, "electron_density_of_states_mass_mₑ": 5.4, "effective_density_of_conduction_states_at_300_K_per_cm3": 3.1e+20, "conduction_bottom_at": "zone-boundary point k = (0.5, 0.5, 0)", "distance_to_the_next_conduction_band_eV": 0.0, "hole_mass_mₑ": 1.4, "hole_masses_by_direction_mₑ": {"along b": 1.1, "along c": 1.3, "along a": 1.8}, "hole_density_of_states_mass_mₑ": 1.4, "effective_density_of_valence_states_at_300_K_per_cm3": 4e+19, "valence_top_at": "zone-boundary point k = (0, 0, 0.5)", "distance_to_the_next_valence_band_eV": 0.17}, "structure": {"cell": {"a": 5.926, "b": 9.869, "c": 3.576}, "sites": [["Sm", "4g", 0.0656, 0.3226, 0], ["U", "2b", 0, 0, 0.5], ["N", "4g", 0.227, 0.0448, 0], ["N", "4h", 0.1399, 0.8097, 0.5]], "relaxed_in": "r²SCAN", "starting_structure": "a calculated one from the Alexandria database"}, "ground_state": {"method": "r²SCAN", "program": "our DFT code", "energy_above_hull_meV_per_atom": 0, "magnetic_order_without_4f_moments": "none"}, "notes_on_the_results": {"notes": ["Two bands meet at the conduction bottom, to within 5 meV.", "HSE06 puts the conduction bottom near k = (0.33, 0, 0), so the electrons' masses may differ from these.", "The remaining notes are on the crystal's structure and ground state.", "The ground state's band edges weren't searched for again with spin–orbit coupling, so its gap with that may be too wide."]}, "run_times": {"this_property": ["Our DFT code, r²SCAN single point with band energies, 3 runs (14 atoms, 48 k-points): from 14 s (bands at 20 k-points) to 20 s (bands at 1 k-point) on 4 vCPUs (Intel Xeon), summing to 54 s.", "Our DFT code, r²SCAN single point with band energies, 4 runs (14 atoms, 48 k-points): from 14 s (bands at 320 k-points) to 21 s (bands at 250 k-points) on 16 vCPUs (Intel Xeon), summing to 70 s.", "BoltzTraP2, band interpolation and Boltzmann transport (14 atoms, 6 bands, 569 irreducible k-points): 18 s on 4 vCPUs (Intel Xeon).", "Together these used 23 vCPU-minutes."]}}